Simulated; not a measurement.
{"formula": "Rb2NbTe2S", "space_group": "P-1", "property": "electric field gradients and quadrupole couplings", "method": {"name": "r²SCAN+rVV10", "program": "dft", "known_error": "In our tests on 74 crystals, 83 quadrupole couplings of various elements lay typically 10% from the measured ones, and within 25% four times in five, though small ones can be far off."}, "notes": ["The gradients are for atoms at rest. Vzz is the tensor's principal value of largest size. A coupling is the size of eQVzz/h, for the isotope's tabulated quadrupole moment Q (Stone, IAEA, INDC(NDS)-0833, 2021). A site's number counts its element's sites in the structure's order.", "Spin–orbit coupling is left out, which can move the gradients at and beside Te. In our tests it moved some heavy elements' by next to nothing, and Bi's in Bi₂Se₃ by over half.", "The remaining notes are on the crystal's structure and ground state.", "Without spin–orbit coupling, a narrow gap in r²SCAN+rVV10 of a compound of Sb, Te, Hg or Tl can be too wide as well as too narrow."], "caution": "Some of these results are doubtful; see the notes after them.", "values": {"sites": {"Rb1": {"Vzz_1e21_V_per_m2": 1.74, "asymmetry": 0.6, "isotope": "87Rb", "quadrupole_coupling_size_MHz": 5.61, "highest_NQR_line_MHz": 2.97}, "Rb2": {"Vzz_1e21_V_per_m2": 1.51, "asymmetry": 0.51, "isotope": "87Rb", "quadrupole_coupling_size_MHz": 4.89, "highest_NQR_line_MHz": 2.55}, "Nb": {"Vzz_1e21_V_per_m2": 10.4, "asymmetry": 0.83, "Vzz_axis": "at 87° to its shortest bond (to S)", "isotope": "93Nb", "quadrupole_coupling_size_MHz": 80.8, "highest_NQR_line_MHz": 12.7}, "Te1": {"Vzz_1e21_V_per_m2": -5.08, "asymmetry": 0.55}, "Te2": {"Vzz_1e21_V_per_m2": -4.87, "asymmetry": 0.76}, "S": {"Vzz_1e21_V_per_m2": -2.31, "asymmetry": 0.96, "isotope": "33S", "quadrupole_coupling_size_MHz": 3.87, "highest_NQR_line_MHz": 2.21}}}, "structure": {"cell": {"a": 7.396, "b": 8.063, "c": 8.947, "alpha": 77.07, "beta": 69.25, "gamma": 69.19}, "sites": [["Rb", "2i", 0.0851, 0.1725, 0.1676], ["Rb", "2i", 0.3331, 0.581, 0.3192], ["Nb", "2i", 0.3867, 0.045, 0.6595], ["Te", "2i", 0.1592, 0.3686, 0.7332], ["Te", "2i", 0.3928, 0.8046, 0.9102], ["S", "2i", 0.2785, 0.9488, 0.4833]], "relaxed_in": "r²SCAN+rVV10", "starting_structure": "a calculated one from the Open Quantum Materials Database"}, "ground_state": {"method": "r²SCAN+rVV10", "program": "dft", "energy_above_hull_meV_per_atom": 50, "magnetic_order": "none"}, "notes_on_the_results": {"notes": ["By Löwdin's projections, Nb's d orbitals hold 4.07 electrons, and dxy + dx²−y² − (dxz + dyz)/2 − dz² is +0.40, with z along the axis of Vzz. These counts move charge from anions to cations, so they compare only between sites with like neighbours, and to about 0.03 electron. A positive imbalance makes Vzz more positive, but uneven p orbitals, which aren't counted, often outweigh it.", "Where the asymmetry is near 1, Vzz's sign and axis say little."]}, "run_times": {"this_property": ["r²SCAN+rVV10 single point with electric field gradients (12 atoms, 80 k-points): 24 s on 16 vCPUs (Intel Xeon).", "r²SCAN+rVV10 single point (12 atoms, 80 k-points): 33 s on 16 vCPUs (Intel Xeon).", "Together these used 15 vCPU-minutes."]}}